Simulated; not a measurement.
{"formula": "Na4OsH6", "space_group": "R-3c", "property": "refractive index and optical absorption", "method": {"name": "r²SCAN by independent particles, moved to HSE06's gap, without excitons, local fields, phonons or spin–orbit coupling", "program": "dft", "known_error": "In our tests on 54 crystals with direct gaps over 1.2 eV, it missed the refractive index measured below the gap by 3% on average, while Abbe numbers were about a quarter too high, and absorption near the edge was often only half the measured."}, "notes": ["If p, d or f levels of Os form a band edge, spin–orbit coupling mixes them, which can brighten a weak or forbidden transition, though not one that parity forbids.", "If this gap lies between the filled and the empty d levels of Os, excitations within that shell can absorb light far below it.", "The onsets share the error of HSE06's gap. In our tests on 13 compounds of Ru, Rh or Os without moments, to which it gave under 2.3 eV, HSE06's gap was always wider than the measured one, by 0.35 eV on average.", "The remaining notes are on the crystal's structure and ground state.", "The gap in r²SCAN is typically 20 to 30% too narrow, by our tests.", "With spin–orbit coupling a gap in r²SCAN is usually too narrow, so it needn't be nearer the real one than the gap without."], "caution": "Some of these results are doubtful; see the notes after them.", "values": {"refractive_index_at_long_wavelengths": 1.88, "electronic_permittivity": 3.52, "refractive_index_at_589_nm": 1.94, "refractive_index_at_589_nm_by_polarisation": {"across c": 1.93, "along c": 1.96}, "birefringence_at_long_wavelengths": 0.017, "birefringence_at_589_nm": 0.021, "abbe_number": 18, "onset_of_direct_absorption_at_1_per_μm_eV": 3.72, "onset_above_band_gap_eV": 0.4, "onset_of_direct_absorption_at_10_per_μm_eV": 3.99, "direct_absorption_at_589_nm_per_μm": 0, "efficiency_of_an_ideal_solar_cell_0.5_μm_thick_by_direct_absorption_percent": 0.6}, "structure": {"cell": {"a": 9.082, "c": 11.374}, "sites": [["Na", "6a", 0, 0, 0.25], ["Na", "18e", 0.3815, 0, 0.25], ["Os", "6b", 0, 0, 0], ["H", "36f", 0.0306, 0.1702, 0.4124]], "relaxed_in": "r²SCAN", "starting_structure": "a guess, made by putting other elements into another crystal's structure, and relaxing or resizing it with learned potentials"}, "ground_state": {"method": "r²SCAN", "program": "dft", "energy_above_hull_meV_per_atom": 0, "magnetic_order": "none"}, "notes_on_the_results": {"notes": ["Every transition is moved up by 0.80 eV, which makes the least direct gap 3.36 eV, as in HSE06. The band gap in HSE06 is 3.32 eV, and without phonons nothing is absorbed between the two.", "The transition across r²SCAN's least direct gap, at Γ, is forbidden or nearly so: its Kane energy 2|p|²/m is under 0.01 eV. The first transition at that point whose mean Kane energy is 1 eV or more lies 1.54 eV higher.", "Direct absorption that is under 1 per μm, but can still matter in a thick piece, begins at the least direct gap of 3.36 eV.", "The polarisations' onsets lie close together: their spread, from where one reaches 1 per μm to where all do, is 0.01 eV.", "Up to 10 eV, the mean ε₂, smoothed by 0.1 eV, has a peak of 8.8 at 6.3 eV.", "Spin–orbit coupling, which is left out, narrows the least direct gap by 0.37 eV, and may move the onsets by as much. A solar cell's efficiency could be far from this one."]}, "run_times": {"this_property": ["HSE06 single point with band energies (22 atoms, 32 k-points, bands at 2 k-points): 28 s on 16 vCPUs (Intel Xeon).", "r²SCAN single point with independent-particle optics (22 atoms, 54 k-points, 129 bands, k·p interpolation between the k-points): 66 s on 4 vCPUs (Intel Xeon).", "r²SCAN single point with independent-particle optics (22 atoms, 54 k-points, 1 k-point for the optics, 44 empty bands): 18 s on 4 vCPUs (Intel Xeon).", "Together these used 13 vCPU-minutes."]}}